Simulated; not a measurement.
{"layers_of": "Si", "formula": "Si", "series": "Only the coverage changes.", "face": "CoSi₂(111)", "about": "Part of a network of reactions for the thermal atomic layer deposition of CoSi2 on itself. The slab was cut from the crystal at rev-vdW-DF2's lattice (a = 5.349 Å), and is 10.7 Å thick, with its lowest 50% of atoms held and Si outermost. In rev-vdW-DF2 it had the lowest surface energy of 18 endings of 9 low-index faces that aren't polar, each in its smallest cell, at chemical potentials midway between those of the film's equilibria with its two neighbouring solids. In rev-vdW-DF2's tests of this slab with Cl, CO and an adatom, a finer k-mesh than the energies' moved an energy of adsorption by up to 0.02 eV (1.6%), a wider cell (where the site was the same) by 0.01 eV (1.2%), and more held layers by 0.09 eV (7.5%), where the percentages are of those energies' mean size.", "method": "Plane-wave PAW DFT in our DFT code. rev-vdW-DF2 made the structures and vibrations, from starts that learned potentials proposed, and r²SCAN+rVV10, optB88-vdW and RPBE are single points on those structures. optB88-vdW is close kin to rev-vdW-DF2, so their agreement shows little. RPBE has no dispersion, so it binds large fragments too weakly, to the slab and to each other. A star marks what is adsorbed. Energies are electronic, with no zero-point energy unless they say so. PET-MAD ran with D3 dispersion. The slab is Co36Si72, with its lowest 54 atoms held, in a cell of 1.12 nm² by 27.5 Å, with a dipole correction. Its k-mesh is 2×2 shifted for structures and 3×3 shifted for energies, which are extrapolated from a Gaussian smearing of 0.2 eV. Each energy had a search for lower electronic states. rev-vdW-DF2's also tested for a magnet, and the other methods have spin only where it found one. Each layer is the lowest that was found with every copy whole and touching the slab, and with no atom of the slab over about 1.8 Å from its site. It has to repeat with the cell, so an order that doesn't fit is missed. Copies may not come within bonding distance, of about 1.25 single bonds, except by metal, Si or B atoms, or as bare P. Nothing here tests a layer against breaking up, or against a compound of the film.", "known_errors": ["Against 9 binding energies of H, O and small molecules on Ru, Rh and Ir, derived from measurements, the mean absolute error was 0.33 eV (29% of the mean size) in rev-vdW-DF2, 0.49 (43%) in r²SCAN+rVV10, 0.33 (29%) in optB88-vdW and 0.29 (25%) in RPBE. In rev-vdW-DF2, all of them were too strong. RPBE's error is mostly that of NH₃ and two alkanes, which it binds too weakly or not at all. In rev-vdW-DF2, 7 differences between them of over 0.2 eV (0.61 on average) were 25% off, and 100% had the right sign. So rev-vdW-DF2 missed our pass mark (0.2 eV and 25%, with differences under 50% off and 85% right in sign). Trends between faces are barely tested. No measured case had a halogen, a precursor or a large ligand, or was on Mo or a compound.", "Against the 7 densest layers seen in vacuum on Ru and Rh, the mean absolute error was 0.10 of a layer (17% of the mean size) in rev-vdW-DF2, 0.14 (23%) in r²SCAN+rVV10, 0.10 (17%) in optB88-vdW and 0.08 (14%) in RPBE. Ours end where one more molecule binds by under 30 kT, partly at assumed temperatures, and Cl's and Br's were 56% and 31% too dense in rev-vdW-DF2, though slow sticking may limit the measured ones. Against 2 measured falls of binding with coverage on Ru, the mean absolute error was 0.18 eV (41% of the mean size) in rev-vdW-DF2, 0.15 (34%) in r²SCAN+rVV10, 0.18 (40%) in optB88-vdW and 0.07 (16%) in RPBE. So rev-vdW-DF2 met our pass mark (20% in the layers, and 0.2 eV and 50% in the falls). No measured case was of a large ligand, or on Mo or a compound.", "For 42 random fragments and faces, a search twice as long from another seed differed by 0.010 eV a copy on average over 216 counts (4% of their mean change with coverage), and 0.24 at worst, where no atom of the slab had moved by over 0.8 Å. Where one had, it was 0.037 eV a copy on average over 69 counts (11% of their mean change with coverage), and 0.23 at worst.", "In 54 random cases with no spin in the narrower cells, VASP's r²SCAN+rVV10 gave the changes in a copy's mean energy with coverage within 0.011 eV of this program's on average (2.4% of their mean size), and 0.05 eV at worst."], "search": "At each count the learned potential PET-MAD began 64 to 128 relaxations, of ordered and random arrangements and of changes to the lowest. Another learned potential also ranked the lowest, with short anneals. DFT relaxed up to 4 of each count, and a lower one may exist.", "reaction": "SiH4(g) → Si* + 2 H2(g)", "how_to_read": "A further copy's energy is the mean for those added since the row before. Structures have z from the clean slab's highest atom. Only the last listed copy vibrates, with everything else still, and it needn't be a typical one.", "clean_face_in_rev-vdW-DF2": {"sides_Å": [[11.35, 0.0], [-5.67, 9.83]], "repeats_of_its_smallest_cell": 9, "work_function_eV": 5.15, "highest_atoms_Å": "Si 0.03 2.17 -1.44; Si -1.86 5.44 -1.44; Si -3.75 8.72 -1.44; Si 3.81 2.17 -1.44; Si 1.92 5.44 -1.44; Si 0.03 8.72 -1.44; Si 7.59 2.17 -1.44; Si 5.70 5.44 -1.44; Si 3.81 8.72 -1.44; Co 1.92 1.08 -0.68; Co 0.03 4.35 -0.68; Co -1.86 7.63 -0.68; Co 5.70 1.08 -0.68; Co 3.81 4.35 -0.68; Co 1.92 7.63 -0.68; Co 9.48 1.08 -0.68; Co 7.59 4.35 -0.68; Co 5.70 7.63 -0.68; Si 11.37 -0.01 0.00; Si 9.48 3.26 0.00; Si 7.59 6.54 0.00; Si 3.80 -0.01 0.00; Si 1.91 3.26 0.00; Si 0.02 6.54 0.00; Si 7.59 -0.01 0.00; Si 5.70 3.26 0.00; Si 3.80 6.54 0.00"}, "layers": [{"copies": 1, "per_nm²": 0.9, "each_further_copy_eV": {"rev-vdW-DF2": -0.27, "r²SCAN+rVV10": -0.31, "optB88-vdW": -0.08, "RPBE": -0.16, "range": "0.23 eV, 112% of their mean size (0.23 eV without RPBE)", "signs": "agree"}, "in_rev-vdW-DF2": {"copies_by_their_bonds": {"Si to 3 Co and 4 Si": 1}, "bonds_to_the_slab_Å": {"Si–Co": "2.76", "Si–Si": "2.55 to 2.72"}, "mean_bader_charge_e": 0.23, "work_function_eV": 5.03, "largest_move_of_a_slab_atom_Å": 0.12, "the_last_copy's_wavenumbers_cm-1": "156 160 194", "structure_Å": "Si -3.76 8.72 1.16"}}, {"copies": 3, "per_nm²": 2.7, "each_further_copy_eV": {"rev-vdW-DF2": -0.18, "r²SCAN+rVV10": -0.24, "optB88-vdW": 0.03, "RPBE": -0.05, "range": "0.27 eV, 216% of their mean size (0.27 eV without RPBE)", "signs": "too near zero to tell"}, "mean_of_all_copies_eV": {"rev-vdW-DF2": -0.21, "r²SCAN+rVV10": -0.26, "optB88-vdW": -0.01, "RPBE": -0.08}, "in_rev-vdW-DF2": {"copies_by_their_bonds": {"Si to 3 Co and 4 Si": 3}, "bonds_to_the_slab_Å": {"Si–Co": "2.74", "Si–Si": "2.56 to 2.72"}, "to_the_nearest_other_copy_Å": "6.55", "mean_bader_charge_e": 0.22, "work_function_eV": 4.78, "largest_move_of_a_slab_atom_Å": 0.15, "the_last_copy's_wavenumbers_cm-1": "160 162 210", "structure_Å": "Si 1.88 5.47 1.15; Si 7.55 2.19 1.15; Si -3.79 8.74 1.15"}}, {"copies": 6, "per_nm²": 5.4, "each_further_copy_eV": {"rev-vdW-DF2": -0.01, "r²SCAN+rVV10": 0.09, "optB88-vdW": 0.07, "RPBE": 0.28, "range": "0.29 eV, 258% of their mean size (0.10 eV without RPBE)", "signs": "too near zero to tell"}, "mean_of_all_copies_eV": {"rev-vdW-DF2": -0.11, "r²SCAN+rVV10": -0.08, "optB88-vdW": 0.03, "RPBE": 0.1}, "in_rev-vdW-DF2": {"copies_by_their_bonds": {"Si to 1 Co and 2 Si": 3, "Si to 1 Co and 1 Si": 2, "Si to 2 Co and 4 Si": 1}, "bonds_to_the_slab_Å": {"Si–Co": "2.48 to 2.80", "Si–Si": "2.31 to 2.87"}, "to_the_nearest_other_copy_Å": "2.29 to 3.72", "contacts_of_bonding_length_between_copies": {"Si–Si": 5}, "mean_bader_charge_e": 0.08, "work_function_eV": 4.83, "largest_move_of_a_slab_atom_Å": 0.17, "the_last_copy_is_bonded": "Si to 2 Co and 4 Si", "the_last_copy's_wavenumbers_cm-1": "155 164 206", "structure_Å": "Si 4.70 8.31 1.69; Si 6.18 6.56 1.78; Si 4.91 4.50 1.83; Si 2.66 4.94 1.69; Si 2.23 7.49 1.74; Si 7.66 2.09 1.17"}}, {"copies": 9, "per_nm²": 8.1, "each_further_copy_eV": {"rev-vdW-DF2": -0.33, "r²SCAN+rVV10": -0.32, "optB88-vdW": -0.2, "RPBE": -0.07, "range": "0.26 eV, 113% of their mean size (0.13 eV without RPBE)", "signs": "agree"}, "mean_of_all_copies_eV": {"rev-vdW-DF2": -0.18, "r²SCAN+rVV10": -0.16, "optB88-vdW": -0.05, "RPBE": 0.04}, "in_rev-vdW-DF2": {"copies_by_their_bonds": {"Si to 1 Co and 2 Si": 5, "Si to 1 Co and 1 Si": 3, "Si to 1 Co and 3 Si": 1}, "bonds_to_the_slab_Å": {"Si–Co": "2.35 to 2.72", "Si–Si": "2.33 to 2.88"}, "to_the_nearest_other_copy_Å": "2.28 to 2.53", "contacts_of_bonding_length_between_copies": {"Si–Si": 10}, "mean_bader_charge_e": 0.06, "work_function_eV": 4.79, "largest_move_of_a_slab_atom_Å": 0.21, "the_last_copy_is_bonded": "Si to 1 Co and 2 Si", "the_last_copy's_wavenumbers_cm-1": "169 272 322", "structure_Å": "Si 4.03 3.31 1.84; Si 1.89 7.63 1.63; Si 0.67 5.42 1.78; Si 1.89 2.08 2.01; Si -2.25 7.74 1.70; Si 6.02 7.74 1.69; Si 3.10 5.42 1.78; Si -3.78 9.67 1.58; Si -0.25 3.31 1.84"}}, {"copies": 12, "per_nm²": 10.8, "each_further_copy_eV": {"rev-vdW-DF2": -0.32, "r²SCAN+rVV10": -0.21, "optB88-vdW": -0.27, "RPBE": -0.09, "range": "0.23 eV, 103% of their mean size (0.11 eV without RPBE)", "signs": "agree"}, "mean_of_all_copies_eV": {"rev-vdW-DF2": -0.22, "r²SCAN+rVV10": -0.17, "optB88-vdW": -0.1, "RPBE": 0.01}, "in_rev-vdW-DF2": {"copies_by_their_bonds": {"Si to 1 Co and 3 Si": 8, "Si to 1 Si": 4}, "bonds_to_the_slab_Å": {"Si–Co": "2.27 to 2.30", "Si–Si": "2.51 to 2.71"}, "to_the_nearest_other_copy_Å": "2.40 to 3.69", "contacts_of_bonding_length_between_copies": {"Si–Si": 12}, "mean_bader_charge_e": 0.08, "work_function_eV": 5.03, "largest_move_of_a_slab_atom_Å": 0.37, "the_last_copy_is_bonded": "Si to 1 Co and 3 Si", "the_last_copy's_wavenumbers_cm-1": "196 207 339", "structure_Å": "Si -1.86 1.12 1.61; Si 1.88 1.08 1.61; Si 5.66 1.13 1.59; Si 1.86 7.67 1.63; Si -1.89 9.89 2.67; Si 1.90 9.91 2.66; Si -5.68 9.85 2.69; Si 5.71 7.62 1.60; Si -1.90 7.66 1.62; Si -0.02 6.47 2.69; Si 3.86 4.35 1.76; Si -0.06 4.30 1.59"}}, {"copies": 15, "per_nm²": 13.5, "each_further_copy_eV": {"rev-vdW-DF2": -0.49, "r²SCAN+rVV10": -0.53, "optB88-vdW": -0.36, "RPBE": -0.22, "range": "0.31 eV, 78% of their mean size (0.17 eV without RPBE)", "signs": "agree"}, "mean_of_all_copies_eV": {"rev-vdW-DF2": -0.27, "r²SCAN+rVV10": -0.24, "optB88-vdW": -0.15, "RPBE": -0.04}, "in_rev-vdW-DF2": {"copies_by_their_bonds": {"Si to 1 Co and 3 Si": 9, "Si to 1 Si": 6}, "bonds_to_the_slab_Å": {"Si–Co": "2.28 to 2.33", "Si–Si": "2.51 to 2.73"}, "to_the_nearest_other_copy_Å": "2.40 to 3.81", "contacts_of_bonding_length_between_copies": {"Si–Si": 18}, "mean_bader_charge_e": 0.06, "work_function_eV": 5.05, "largest_move_of_a_slab_atom_Å": 0.36, "the_last_copy_is_bonded": "Si to 1 Co and 3 Si", "the_last_copy's_wavenumbers_cm-1": "269 272 273", "structure_Å": "Si 7.60 4.35 1.62; Si -1.88 3.24 2.70; Si 9.47 1.09 1.64; Si 1.88 1.08 1.62; Si 5.70 1.07 1.62; Si 1.90 7.66 1.62; Si -1.88 9.91 2.70; Si 1.93 9.84 2.70; Si -5.69 9.84 2.69; Si 5.68 7.66 1.62; Si -3.85 6.50 2.70; Si 0.08 6.50 2.71; Si 3.79 4.36 1.83; Si -0.01 4.35 1.62; Si -1.88 7.63 1.70"}}, {"copies": 18, "per_nm²": 16.1, "each_further_copy_eV": {"rev-vdW-DF2": -0.64, "r²SCAN+rVV10": -0.7, "optB88-vdW": -0.49, "RPBE": -0.37, "range": "0.33 eV, 60% of their mean size (0.21 eV without RPBE)", "signs": "agree"}, "mean_of_all_copies_eV": {"rev-vdW-DF2": -0.33, "r²SCAN+rVV10": -0.32, "optB88-vdW": -0.21, "RPBE": -0.09}, "in_rev-vdW-DF2": {"copies_by_their_bonds": {"Si to 1 Si": 9, "Si to 1 Co and 3 Si": 9}, "bonds_to_the_slab_Å": {"Si–Co": "2.32 to 2.33", "Si–Si": "2.63 to 2.71"}, "to_the_nearest_other_copy_Å": "2.42", "contacts_of_bonding_length_between_copies": {"Si–Si": 27}, "mean_bader_charge_e": 0.04, "work_function_eV": 5.13, "largest_move_of_a_slab_atom_Å": 0.09, "the_last_copy_is_bonded": "Si to 1 Co and 3 Si", "the_last_copy's_wavenumbers_cm-1": "290 307 310", "structure_Å": "Si 5.70 3.26 2.72; Si -1.87 3.26 2.72; Si 1.92 3.26 2.72; Si 9.48 1.08 1.68; Si 1.92 1.07 1.68; Si 5.70 1.08 1.68; Si 1.92 7.63 1.68; Si 5.70 7.63 1.68; Si -1.86 9.81 2.72; Si 1.92 9.81 2.71; Si -5.65 9.81 2.72; Si 3.81 6.53 2.72; Si -3.76 6.54 2.71; Si 0.03 6.54 2.72; Si 3.81 4.35 1.68; Si 0.03 4.35 1.68; Si 7.59 4.35 1.68; Si -1.86 7.63 1.68"}}, {"copies": 19, "per_nm²": 17.0, "each_further_copy_eV": {"rev-vdW-DF2": 2.32, "r²SCAN+rVV10": 2.46, "optB88-vdW": 2.7, "RPBE": 2.48, "range": "0.38 eV, 15% of their mean size (0.38 eV without RPBE)", "signs": "agree"}, "mean_of_all_copies_eV": {"rev-vdW-DF2": -0.19, "r²SCAN+rVV10": -0.17, "optB88-vdW": -0.06, "RPBE": 0.04}, "in_rev-vdW-DF2": {"copies_by_their_bonds": {"Si to 1 Si": 9, "Si to 1 Co and 3 Si": 7, "Si to 1 Co and 2 Si": 2, "Si to 3 Co and 4 Si": 1}, "bonds_to_the_slab_Å": {"Si–Co": "2.31 to 2.47", "Si–Si": "2.41 to 2.92"}, "to_the_nearest_other_copy_Å": "2.40 to 2.49", "contacts_of_bonding_length_between_copies": {"Si–Si": 30}, "mean_bader_charge_e": 0.04, "work_function_eV": 5.08, "largest_move_of_a_slab_atom_Å": 0.24, "the_last_copy_is_bonded": "Si to 3 Co and 4 Si", "the_last_copy's_wavenumbers_cm-1": "272 294 304", "structure_Å": "Si 5.68 3.38 2.79; Si -1.90 3.28 2.77; Si 1.90 3.29 2.76; Si 9.53 1.14 1.69; Si 1.82 1.13 1.69; Si 5.66 1.15 1.89; Si 1.94 7.62 1.90; Si 5.67 7.65 1.68; Si -1.95 7.62 1.89; Si -1.99 9.89 2.77; Si 1.99 9.89 2.75; Si -5.68 9.81 2.76; Si 3.87 6.50 2.79; Si -3.87 6.50 2.79; Si -0.01 6.43 2.75; Si 3.78 4.36 1.68; Si -0.01 4.28 1.69; Si 7.57 4.36 1.68; Si 0.02 8.73 0.78"}}, {"copies": 21, "per_nm²": 18.8, "each_further_copy_eV": {"rev-vdW-DF2": 2.29, "r²SCAN+rVV10": 2.39, "optB88-vdW": 2.62, "RPBE": 2.45, "range": "0.33 eV, 14% of their mean size (0.33 eV without RPBE)", "signs": "agree"}, "mean_of_all_copies_eV": {"rev-vdW-DF2": 0.04, "r²SCAN+rVV10": 0.07, "optB88-vdW": 0.2, "RPBE": 0.27}, "in_rev-vdW-DF2": {"copies_by_their_bonds": {"Si to 1 Si": 9, "Si to 1 Co and 3 Si": 9, "Si to 3 Co and 4 Si": 3}, "bonds_to_the_slab_Å": {"Si–Co": "2.37 to 2.46", "Si–Si": "2.40 to 2.91"}, "to_the_nearest_other_copy_Å": "2.36 to 2.46", "contacts_of_bonding_length_between_copies": {"Si–Si": 36}, "mean_bader_charge_e": 0.06, "work_function_eV": 4.93, "largest_move_of_a_slab_atom_Å": 0.33, "the_last_copy_is_bonded": "Si to 3 Co and 4 Si", "the_last_copy's_wavenumbers_cm-1": "299 330 337", "structure_Å": "Si 5.68 3.33 2.89; Si -1.93 3.24 2.89; Si 1.82 3.32 2.89; Si 9.42 1.08 1.94; Si 1.88 1.13 1.94; Si 5.61 1.13 1.95; Si 1.88 7.68 1.94; Si 5.61 7.68 1.95; Si -1.93 7.63 1.94; Si -1.93 9.80 2.89; Si 1.82 9.87 2.89; Si -5.67 9.88 2.89; Si 3.74 6.52 2.89; Si -3.85 6.59 2.89; Si 0.01 6.60 2.89; Si 3.75 4.36 1.94; Si -0.06 4.40 1.95; Si 7.56 4.40 1.94; Si 3.77 8.74 0.72; Si 3.77 2.19 0.72; Si -1.91 5.47 0.72"}}, {"copies": 24, "per_nm²": 21.5, "each_further_copy_eV": {"rev-vdW-DF2": 0.88, "r²SCAN+rVV10": 1.33, "optB88-vdW": 1.24, "RPBE": 1.07, "range": "0.45 eV, 40% of their mean size (0.45 eV without RPBE)", "signs": "agree"}, "mean_of_all_copies_eV": {"rev-vdW-DF2": 0.15, "r²SCAN+rVV10": 0.23, "optB88-vdW": 0.33, "RPBE": 0.37}, "in_rev-vdW-DF2": {"copies_by_their_bonds": {"no bond to the slab": 9, "Si to 1 Co and 2 Si": 9, "Si to 1 Co and 3 Si": 6}, "bonds_to_the_slab_Å": {"Si–Co": "2.26 to 2.52", "Si–Si": "2.65 to 2.92"}, "to_the_nearest_other_copy_Å": "2.44 to 2.47", "contacts_of_bonding_length_between_copies": {"Si–Si": 72}, "mean_bader_charge_e": 0.03, "work_function_eV": 4.71, "largest_move_of_a_slab_atom_Å": 0.76, "the_last_copy_is_bonded": "Si to 1 Co and 2 Si", "the_last_copy's_wavenumbers_cm-1": "149 221 303", "structure_Å": "Si -0.53 6.24 3.08; Si 7.57 0.62 3.09; Si 5.67 1.08 1.58; Si -1.88 7.65 1.58; Si -1.39 9.54 3.09; Si 9.47 1.10 1.58; Si 0.00 4.35 1.58; Si 4.28 6.26 3.09; Si 3.08 1.82 2.14; Si 7.53 2.97 2.14; Si -3.82 9.52 2.14; Si -2.59 5.10 2.14; Si 5.13 2.96 3.09; Si -3.78 7.17 3.09; Si 3.79 4.38 1.58; Si 5.14 9.51 3.09; Si 1.90 3.90 3.09; Si 5.67 7.63 1.58; Si -1.39 2.99 3.09; Si 6.32 5.09 2.15; Si 0.64 1.81 2.15; Si 3.09 8.37 2.14; Si 1.86 6.24 2.14; Si 0.64 8.36 2.15"}}], "denser_layers": "With 25 copies PET-MAD's relaxations left no such layer: a copy rose out of contact with the slab (30 starts); one of the slab's atoms left its site (2 starts). DFT didn't try that count. So the last row is where the search ended, and a real layer may saturate before or after it.", "unevenness": "In rev-vdW-DF2 these counts lie above patches of a thinner and a denser layer: 3 (0.37 eV a cell), 6 (1.34 eV a cell), 9 (1.35 eV a cell), 12 (1.40 eV a cell), 15 (0.91 eV a cell), 19 (0.73 eV a cell), 21 (2.12 eV a cell). Either the copies gather into islands, or the cell or the search missed a lower arrangement.", "lower_structures": ["In rev-vdW-DF2, with 19 in the cell, a start in which a copy rose out of contact with the slab ended 1.69 eV a cell lower, so that layer is at best metastable.", "In rev-vdW-DF2, with 21 in the cell, a start in which a copy rose out of contact with the slab ended 4.28 eV a cell lower, so that layer is at best metastable."], "whether_the_methods_agree_on_further_copies": {"margin_eV": 0.05, "on_each_member's_sign": {"agree": 8, "disagree": 0, "too_close_to_tell": 2}, "on_each_pair's_order": {"agree": 38, "disagree": 3, "too_close_to_tell": 4}}, "run_times": ["a search for a fragment's layers with the learned potential PET-MAD (134 atoms): 4,875 s on 16 vCPUs (AMD EPYC).", "anneals by molecular dynamics, and relaxations with a learned potential, and not DFT, 10 runs (109 to 132 atoms): 109 to 149 s each on one shared H100.", "relaxations with a learned potential, and not DFT, 10 runs (109 to 132 atoms): 1 to 4 s each on one shared H100.", "rev-vdW-DF2 relaxation of a slab in our DFT code, 36 runs (108 to 132 atoms): 32 to 344 s each on 16 vCPUs (AMD EPYC).", "rev-vdW-DF2 single point on a slab in our DFT code, with a search for lower electronic states, 12 runs (108 to 132 atoms): 19 to 436 s each on 16 vCPUs (AMD EPYC).", "r²SCAN+rVV10 single point on a slab in our DFT code, with a search for lower electronic states, 11 runs (108 to 132 atoms): 115 to 250 s each on 16 vCPUs (AMD EPYC).", "optB88-vdW single point on a slab in our DFT code, with a search for lower electronic states, 11 runs (108 to 132 atoms): 45 to 74 s each on 16 vCPUs (AMD EPYC).", "RPBE single point on a slab in our DFT code, with a search for lower electronic states, 11 runs (108 to 132 atoms): 32 to 63 s each on 16 vCPUs (AMD EPYC).", "rev-vdW-DF2 force constants of an adsorbate by finite differences in our DFT code, 10 runs (109 to 132 atoms): 89 to 140 s each on 16 vCPUs (AMD EPYC)."]}